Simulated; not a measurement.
{"formula": "Na3La3SnS8", "space_group": "R-3m", "property": "Mössbauer parameters", "of": {"nucleus": "119Sn"}, "method": {"name": "r²SCAN+rVV10", "program": "dft", "known_error": "In our tests its isomer shifts missed 27 measured ones by 0.12 mm/s on average, and its splittings were typically a quarter off, and too large for tin(II)."}, "notes": ["The parameters are for atoms at rest. Velocities are for the γ ray of 23.87 keV. The splitting has the sign of eQVzz, for the excited level's tabulated quadrupole moment Q of −132 mb (Stone, IAEA, INDC(NDS)-0833, 2021).", "The isomer shift is against CaSnO₃ or SnO₂, from the density at the nucleus by a straight line that is fitted to the measured shifts of 27 sites. How well it ranks similar crystals hasn't been tested.", "Spin–orbit coupling is left out, which can move the gradients at and beside Sn. In our tests it moved some heavy elements' by next to nothing, and Bi's in Bi₂Se₃ by over half.", "The remaining notes are on the crystal's structure and ground state.", "The gap in r²SCAN+rVV10 is typically 20 to 30% too narrow, by our tests."], "values": {"sites": {"Sn": {"isomer_shift_mm_per_s": 1.07, "quadrupole_splitting_mm_per_s": 0.1, "Vzz_1e21_V_per_m2": -1.21, "asymmetry": 0, "Vzz_axis": "along c"}}}, "structure": {"cell": {"a": 8.254, "c": 19.661}, "sites": [["Na", "9d", 0.5, 0, 0.5], ["La", "9e", 0.5, 0, 0], ["Sn", "3a", 0, 0, 0], ["S", "6c", 0, 0, 0.2539], ["S", "18h", 0.1504, 0.8496, 0.0755]], "relaxed_in": "r²SCAN+rVV10", "starting_structure": "a calculated one from the Alexandria database"}, "ground_state": {"method": "r²SCAN+rVV10", "program": "dft", "energy_above_hull_meV_per_atom": 71, "magnetic_order": "none"}, "notes_on_the_results": {"notes": ["By Löwdin's projections, Sn's valence shell holds 1.16 s and 1.96 p electrons, of which the p orbital along the axis of Vzz holds 0.66 electrons, and the two across it 0.65 each on average. These counts move charge from anions to cations, so they compare only between sites with like neighbours, and to about 0.03 electron. In our tests an imbalance of under 0.2 electron followed the gradient poorly. In a few test crystals an s electron was worth about +3.6 mm/s of shift, and a p electron −0.4."]}, "run_times": {"this_property": ["r²SCAN+rVV10 single point with electric field gradients (15 atoms, 5×5×5 k-mesh): 26 s on 4 vCPUs (Intel Xeon).", "r²SCAN+rVV10 single point (15 atoms, 5×5×5 k-mesh): 41 s on 4 vCPUs (Intel Xeon).", "Together these used 4.5 vCPU-minutes."]}}